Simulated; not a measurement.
{"formula": "Sn3As2Se6", "space_group": "P-3", "property": "surface energy and work function", "of": {"face": "(1 0 -1 0)", "termination": "half a plane of Sn, with Se at 0.50 Å beneath it as cut"}, "method": {"name": "r²SCAN+rVV10 on a slab", "program": "dft"}, "notes": ["The cut leaves half of one plane on each side, and a face that ends in a whole plane can have very different values.", "The cut breaks 10.3 Sn–Se (2.96 to 3.06 Å) bonds per nm², for the two new faces together.", "The slab is bare and stoichiometric. A learned potential (PET-OMat) chose its cut and starting positions, from which r²SCAN+rVV10 relaxed it.", "The values leave out spin–orbit coupling."], "caution": "Some of these results are doubtful; see the notes after them.", "values": {"surface_energy_J_per_m2": null, "work_function_eV": null}, "structure": {"cell": {"a": 7.239, "c": 6.734}, "sites": [["Sn", "1a", 0, 0, 0], ["Sn", "2d", "1/3", "2/3", 0.4074], ["As", "2d", "1/3", "2/3", 0.9157], ["Se", "6g", 0.0805, 0.355, 0.7299]], "relaxed_in": "r²SCAN+rVV10", "starting_structure": "a calculated one from the Alexandria database", "slab": {"atoms": 44, "thickness_A": 12.5, "surface_cell": {"a": 7.24, "b": 13.47, "gamma": 90.0}}}, "ground_state": {"method": "r²SCAN+rVV10", "program": "dft", "energy_above_hull_meV_per_atom": 128, "magnetic_order": "none"}, "notes_on_the_results": {"notes": ["More than 3.5 Å below the face, neighbouring atoms move 1.3 Å against each other as the slab relaxes, so it may no longer be a piece of this crystal. So its figures are unreliable, and none is given as a value.", "The remaining notes are on the crystal's structure and ground state.", "The ground state's bands, in r²SCAN+rVV10, touch or overlap only slightly, and that functional can close a real gap."], "on_the_method": {"known_error": "None applies, since it gives no value."}}, "run_times": {"this_property": ["The learned potential PET-OMat, first guess at the structure, which DFT may not use (11 atoms): 9 s on 4 vCPUs (AMD EPYC).", "The learned potential PET-OMat, screening and relaxations of candidate slabs, 3 runs (at most 112 atoms): from 38 s (1 face) to 3.9 min (14 faces) on 16 vCPUs, summing to 5.2 min.", "r²SCAN+rVV10 relaxation in a fixed cell, 4 runs (cell with vacuum): from 29 s (22 atoms, 25 k-points, 7 steps) to 7.2 min (44 atoms, 15 k-points, 21 steps) on 16 vCPUs (Intel Xeon), summing to 11 min.", "r²SCAN+rVV10 single point, 8 runs: from 14 s (11 atoms, 640 k-points) to 3.0 min (22 atoms, 400 k-points) on 16 vCPUs (Intel Xeon), summing to 10 min.", "r²SCAN+rVV10 single point with band energies, 3 runs (cell with vacuum): from 28 s (22 atoms, 64 k-points, bands at 8 k-points) to 2.0 min (44 atoms, 40 k-points, bands at 17 k-points) on 16 vCPUs (Intel Xeon), summing to 3.9 min.", "Together these used 8.1 vCPU-hours.", "These runs were for 4 cuts of its faces together."]}}